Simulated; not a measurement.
{"molecule": "TiCl(OMe)2", "what": "The cross section and rate for the ionisation of chlorodimethoxotitanium by electrons, with its polarisability, in the gas", "formula": "C2H6ClO2Ti", "ligands": {"OMe": "methoxo"}, "about": "Each species is calculated as one molecule in vacuum, in its lowest form found. Molecules are chosen to fill series, and some have never been made.", "series": ["The ions of MCl(OMe)2, in the gas", "The ions of Ti(OMe)2X, in the gas", "The ions of TiClX2, in the gas", "The ions of TiClₙ(OMe)2, in the gas", "The ions of TiCl₃₋ₙ(OMe)ₙ, in the gas", "The ions of TiCl(OMe)ₙ, in the gas"], "method": {"structure": "The lowest form found of the neutral, a doublet, from starts that the learned potential OrbMol-v2 proposed. It was relaxed in ωB97X-D3(BJ), in PySCF.", "cross_section": "The binary-encounter-Bethe (BEB) model of Kim and Rudd (Phys. Rev. A 50, 3954), a formula with no fitted constant, on the binding and kinetic energies of Hartree–Fock orbitals from PySCF 2.15.1. Those are in def2-TZVP. The level with the largest share (85%) of the orbital that ωB97X-D3(BJ)'s ion lacks is moved to ωB97M-V's vertical ionisation energy, as is any that lies above that, and the others keep Hartree–Fock's energies, which are often too deep. The rates depend strongly on those levels, so they're rougher than the peak. It's the total over all the ions that a collision gives, but leaves out excitation followed by autoionisation. Orbitals of like energies are listed together. Atoms beyond Ne have that basis uncontracted, and SBKJC core potentials, after Huo and Kim (Chem. Phys. Lett. 319, 576). Ionisation from those cores is left out.", "on_G₀W₀'s_levels": "The same sum, on ωB97X-D3(BJ)'s orbitals in that basis, with their binding energies from PySCF's G₀W₀ (density-fitted, by analytic continuation), and with no level moved. Each estimates a band of the photoelectron spectrum, without spin–orbit coupling, though beyond about 20 eV a real band often breaks up into satellites. Levels that DFT puts deeper than 40 eV only keep DFT's energies, and are marked so. A level's make-up is Löwdin's, in the free atoms' orbitals. Each spin has levels of its own, which only roughly stand for the ion's multiplets.", "dipole_and_polarisability": "ωB97M-V without its VV10 term, in PySCF, with all electrons in x2c-TZVPPall and diffuse functions. The polarisability is the electronic part alone, from the dipole in small static fields."}, "checks_against_measurements": ["On 1 measured peak cross section of a transition metal's compound, BEB on Hartree–Fock's levels is off by 0.30 Å² (2.0%), but that is too few to judge. BEB on G₀W₀'s levels is off by 9.7%.", "The rates, and the cross sections away from the peak, aren't checked.", "On 23 measured first photoelectron bands of transition metals' compounds (mostly closed shells), G₀W₀ is off by a mean of 0.25 eV (2.6%) and at most 0.7 eV, which passes the limit of 5% that was set beforehand. Their deeper levels aren't checked.", "On 16 measured polarisabilities (of hydrides, halides, three metallocenes and OsO4), ωB97M-V is off by a mean of 0.31 Å³ (3.6%), which passes the limit of 6% that was set beforehand, as do its trends. It had no case like this one, so this counts as unchecked."], "doubts": ["Some of these results are doubtful; see the notes after them."], "vertical_ionisation_energy_eV": {"ωB97M-V": 7.82, "PBE0-D3(BJ)": 7.63, "r²SCAN-D4": 7.31, "B2GP-PLYP-D3(BJ)": 7.38, "CCSD(T)": 7.53}, "Hartree–Fock_orbitals_[binding_eV,kinetic_eV,electrons]": [[11.7, 35.1, 2], [11.7, 80.6, 1, "moved to the ionisation energy"], [12.0, 22.7, 2], [12.4, 49.0, 4], [12.5, 40.5, 2], [12.6, 44.9, 1], [12.6, 50.5, 1], [13.2, 30.9, 1], [13.6, 48.4, 1], [16.8, 43.8, 2], [17.0, 35.3, 6], [17.2, 48.5, 3], [17.6, 55.1, 1], [24.9, 44.7, 4], [28.2, 15.6, 2], [35.8, 72.3, 4], [49.1, 66.4, 1], [50.7, 64.6, 2], [52.4, 65.5, 3], [80.5, 37.2, 1], [82.3, 37.3, 1], [306.9, 436.0, 4], [559.1, 794.4, 4]], "BEB_cross_section_Å²": {"8 eV": 0.0102, "10 eV": 0.134, "12 eV": 0.278, "15 eV": 1.73, "20 eV": 4.7, "30 eV": 9.35, "50 eV": 13.5, "70 eV": 14.6, "100 eV": 14.6, "200 eV": 12.0, "500 eV": 7.26, "1000 eV": 4.46}, "its_peak": {"eV": 82, "Å²": 14.8}, "BEB_rate_coefficient_for_Maxwellian_electrons_m³_per_s": {"kT = 2 eV": {"value": 3e-16, "with_the_methods'_highest_and_lowest_ionisation_energies": [3e-16, 3.5e-16]}, "kT = 3 eV": {"value": 2.4e-15, "with_the_methods'_highest_and_lowest_ionisation_energies": [2.4e-15, 2.6e-15]}, "kT = 5 eV": {"value": 1.7e-14, "with_the_methods'_highest_and_lowest_ionisation_energies": [1.7e-14, 1.7e-14]}, "kT = 10 eV": {"value": 9.3e-14, "with_the_methods'_highest_and_lowest_ionisation_energies": [9.3e-14, 9.5e-14]}}, "on_G₀W₀'s_levels": {"G₀W₀_levels_[binding_eV,kinetic_eV,electrons,make-up]": [[7.9, 89.2, 1, "76% Ti 3d"], [10.7, 44.4, 2, "44% O 2p, 42% Cl 3p"], [11.1, 41.2, 2, "44% O 2p, 39% Cl 3p"], [11.4, 36.0, 4, "53% Cl 3p, 26% O 2p"], [11.4, 47.5, 2, "53% O 2p"], [11.4, 54.7, 2, "58% O 2p"], [12.2, 34.9, 2, "68% Cl 3p"], [15.6, 42.4, 2, "40% C 2p, 34% O 2p"], [15.8, 34.2, 6, "47% C 2p, 25% O 2p"], [15.8, 51.6, 3, "46% O 2p, 27% C 2p"], [16.0, 55.1, 1, "51% O 2p, 23% C 2p"], [22.3, 47.1, 4, "36% C 2s, 31% H 1s"], [23.5, 15.8, 2, "92% Cl 3s"], [30.6, 72.3, 4, "64% O 2s"], [43.2, 65.7, 1, "100% Ti 3p", "DFT's"], [44.6, 64.6, 4, "97% Ti 3p", "DFT's"], [45.1, 64.2, 1, "95% Ti 3p", "DFT's"], [69.6, 36.8, 2, "98% Ti 3s", "DFT's"], [281.0, 435.6, 4, "99% C 1s", "DFT's"], [523.0, 793.8, 4, "100% O 1s", "DFT's"]], "BEB_cross_section_Å²": {"8 eV": 0.00287, "10 eV": 0.112, "12 eV": 0.616, "15 eV": 2.52, "20 eV": 6.1, "30 eV": 11.3, "50 eV": 15.7, "70 eV": 16.8, "100 eV": 16.6, "200 eV": 13.5, "500 eV": 8.12, "1000 eV": 4.96}, "its_peak": {"eV": 79, "Å²": 16.9}, "BEB_rate_coefficient_for_Maxwellian_electrons_m³_per_s": {"kT = 2 eV": 4.2e-16, "kT = 3 eV": 3.4e-15, "kT = 5 eV": 2.2e-14, "kT = 10 eV": 1.1e-13}, "agreement": "Its first level, at 7.94 eV, is 2% above ωB97M-V's vertical ionisation energy. Its peak is 15% above that on Hartree–Fock's levels, and its rate at kT = 3 eV is 38% above theirs."}, "in_ωB97M-V": {"dipole_moment_D": 3.74, "mean_polarisability_Å³": 13.0}, "atoms_in_ωB97X-D3(BJ)_Å": "Ti 0.000 0.000 0.000; Cl -1.237 -1.753 0.678; C 1.180 0.173 -2.942; O 0.633 0.045 -1.660; H 1.883 -0.644 -3.131; H 0.385 0.135 -3.692; H 1.711 1.126 -3.035; C 0.652 2.424 1.943; O 0.337 1.329 1.130; H 1.336 2.113 2.739; H -0.258 2.826 2.398; H 1.131 3.211 1.352", "notes_on_the_results": {"doubts": ["CCSD(T) is unsure, since its triples move it by 0.69 eV for the vertical ionisation energy."]}, "run_times": ["ωB97X-D3(BJ) relaxations of a neutral species, with its vibrations, and its single points in four functionals and with spin–orbit coupling, and its ions at that structure, its Hartree–Fock orbitals and its dipole in small fields, in PySCF (12 atoms): 1,551 s on 8 vCPUs (AMD EPYC).", "ωB97X-D3(BJ) single points of a neutral and its cation, with the neutral's Hartree–Fock orbitals and G0W0 levels, in PySCF (12 atoms): 260 s on 4 vCPUs (Intel Xeon)."]}